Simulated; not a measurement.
{"formula": "MoO2", "space_group": "Fm-3m", "property": "orbital make-up of the electronic states", "method": {"name": "r²SCAN+U (U = 2.7 eV on Mo), with Löwdin's projections of the states", "program": "our DFT code", "known_error": "In our tests on eleven compounds of Cr to Ni, VASP's U, which acts on other orbitals than our DFT code's, gave the d states 1 to 9 points more of the valence edge, in one made the lowest empty state another band's, and moved the d states' centre up by up to 0.4 eV and the anion's p down by up to 0.6 in the five where those were compared, while another choice of orbitals often changes a share by 10 to 60% of itself."}, "notes": ["Our DFT code projects the states on free atoms' orbitals, made orthogonal by Löwdin's method, and our own script averages over energy, so counts and shares are approximate.", "A shell's centre is the mean energy of the middle 80% of its filled states, over all its element's atoms, and its marks are the means around their 10% and 90% points. Its count includes its share of the bonds, so a formally empty shell has one too.", "What a shell has below the lowest energy that is counted, as in the 2s bands of N, O and F, is left out, so its count can be short.", "Energies are from the valence-band top, and states are counted down to −12 eV. A shell may have gaps between its marks, so its centre is a mean and needn't be a level. Weight in a distant band can pull a mark far out, and the centre too.", "The U lowers the filled states of the shell that it acts on and raises the empty ones, so these figures depend on its size.", "The shares of the highest filled and the lowest empty state are means over any states that are degenerate with them. Those within 0.3 eV can differ, since a flatter band nearby can outweigh that state.", "The rest of the states lies in shells that aren't named, such as most elements' outer s, or in no orbital, as between the atoms. Most metals' empty p shells aren't projected on, so their neighbours' counts and shares take in part of that weight.", "The remaining notes are on the crystal's structure and ground state.", "The gap in r²SCAN+U may be too narrow, but a U on Mo or W can also open a gap in a crystal that is really a metal.", "r²SCAN+U can choose the wrong magnetic order, or give one to a crystal that really has none."], "caution": "The crystal's structure or ground state is in some doubt; see the notes after the results.", "values": {"filled_shells": {"Mo 4d": {"electrons_per_atom": 3.7, "centre_eV": -3.37, "lower_mark_eV": -6.6, "upper_mark_eV": -0.5}, "O 2p": {"electrons_per_atom": 4.9, "centre_eV": -3.78, "lower_mark_eV": -6.3, "upper_mark_eV": -1.4}}, "shares_within_0.3_eV_of_the_valence_band_top_percent": {"Mo 4d": 52, "O 2p": 44, "the rest": 4}, "shares_within_0.3_eV_of_the_conduction_band_bottom_percent": {"Mo 4d": 76, "O 2p": 5, "the rest": 19}, "shares_of_the_highest_filled_state_percent": {"O 2p": 51, "Mo 4d": 47, "the rest": 2}, "shares_of_the_lowest_empty_state_percent": {"Mo 4d": 78, "the rest": 22}, "other_spins_edge_below_the_valence_band_top_eV": 0.72, "other_spins_edge_above_the_conduction_band_bottom_eV": 0.28, "top_and_bottom_have_opposite_spins": false}, "structure": {"cell": {"a": 4.938}, "sites": [["Mo", "4a", 0, 0, 0], ["O", "8c", 0.25, 0.25, 0.25]], "relaxed_in": "r²SCAN+U (U = 2.7 eV on Mo)", "starting_structure": "a calculated one from the Alexandria database"}, "ground_state": {"method": "r²SCAN+U", "program": "our DFT code", "energy_above_hull_meV_per_atom": 0, "magnetic_order": "ferromagnetic"}, "notes_on_the_results": {"notes": ["The remaining notes are on the crystal's structure and ground state.", "The electrons with a U may settle in several states, and this is the lowest that a search found in this cell.", "A U works against bonds between atoms of Mo or W, and favours moments in their place: in our tests with r²SCAN, it removed the pairs of MoO₂'s measured structure, and took the real La₂Mo₂O₇ from 9 to 67 meV per atom above the hull. Here such atoms have moments and lie near enough to bond, so those moments, the structure and any gap may be false, and the crystal may seem more stable than it is."]}, "run_times": {"this_property": ["Our DFT code, r²SCAN+U single point with density of states (3 atoms, 9×9×9 k-mesh, 19×19×19 k-mesh for the density of states, spin-polarised): 8 s on 4 vCPUs (AMD EPYC)."]}}